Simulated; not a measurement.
{"material": "RhPb₂ on AlGaN₂(10-10)", "family": "contacts to nitride semiconductors", "design": {"semiconductor": "AlGaN2", "face": "(10-10)", "contact": "RhPb2"}, "name": "RhPb₂ on AlGaN₂(10-10)", "semiconductor": "AlGaN2", "semiconductor_face": "(10-10)", "contact": "RhPb2", "contact_structure": "relaxed from COD 1524519", "contact_space_group": "I4/mcm", "spin": "none, so any magnetic order is left out", "terminating_element": null, "segregated_element": null, "method": "Periodic cells of alternating semiconductor and contact, each with two interfaces and its own orientation of the contact, which takes the strain. The learned potential PET-MAD chose each cell's endings and arrangement. Our DFT code then relaxed all but the semiconductor's middle in r²SCAN (PAW, 480 eV). A barrier joins r²SCAN's Fermi level to the bulk's HSE06 band edges through the electrostatic potential in that middle, with spin–orbit coupling in the valence edge. It is the named face's, and the interface energy is the mean of that face's and the opposite one's. The interface energy is against the bulk semiconductor and the strained contact, whose strain energy is the learned potential's, at the chemical potentials given, which are in the middle of any range that is left free, and against the pure element for any added atoms. That with no reservoir has each cell at the potentials that favour it least, of those that the two crystals allow with the difference between the two mixed elements held as given. A relaxation has settled once its forces are under 0.12 eV/Å and the next step promises under 0.03 eV, or once they are under 0.35 eV/Å and two steps have gained under 0.03 eV.", "check_against_measurements": {"summary": "This method failed its comparison with measurements on such contacts. Against published electron barriers of 13 contacts on GaN and AlN, it was 1.16 eV off (root mean square), though studies of n-type and p-type layers differ by more than that among themselves. Within one study, the difference between two contacts was 1.00 eV off, which is worse than the 0.42 eV of predicting none. AlGaN₂, BN, most compounds and interface energies are unchecked. That comparison came before the search was made to favour stoichiometric faces, and a rerun of most of its cases was still worse than predicting none. The calculated gaps of GaN and AlN are 3.15 and 5.61 eV, against a measured 3.43 (Liu et al., MRS Proceedings) and 6.02 (Physical Review B 82, 075208, 2010). So these values are this method's, and aren't known to be a real contact's.", "properties": {}}, "notes": ["this face is nonpolar, but the ordered crystal's two sides differ, so the barrier is one side's, and is rough, as the potential's slope in the semiconductor's middle is followed in a straight line to the face", "every interface is clean and at 0 K; the search lets the outer 3 to 4 Å of each crystal mix, which for a reactive metal can take up most or all of the contact, as that may be only 11 Å thick", "the search is short and can miss the lowest arrangement, and the barriers have no image lowering or band bending", "the k-mesh is shifted to leave out the zone's centre, so states at a band's very edge aren't sampled; a negative barrier means that the Fermi level lies in the band, and its size is rough", "VASP supplied the band edges' small steps from the k-mesh to the true extrema, and the spin–orbit shift", "the two mixed elements' chemical potentials differ as the energies of formation of AlN and GaN do, or as nearly as the contact allows", "in choosing the cells, any more or less N than a stoichiometric face has was priced at whichever end of the semiconductor's range of chemical potentials favours it least", "AlGaN₂ is an ordered crystal, which stands for the alloy with equal parts"], "electron_barrier_eV": 2.22, "hole_barrier_eV": 1.96, "hse06_band_gap_eV": 4.18, "interface_energy_J_per_m2": 1.78, "interface_energy_with_no_reservoir_J_per_m2": 1.85, "values_are": "means over the cells", "cells_without_a_result": 0, "barrier_standard_error_eV": 0.19, "barrier_standard_error_is": "from the 0.27 eV by which such a contact's cells usually scatter", "chemical_potentials_against_the_elements_eV": {"Al": -2.6, "Ga": -0.65, "N": -0.65, "Rh": -0.17, "Pb": -0.08}, "cells": [{"contact_face": "(310)", "contact_strains_percent": [6.9, -4.1], "area_angstrom2": 64.1, "formula": "Al36Ga37N72Pb24Rh11", "electron_barrier_eV": 2.14, "hole_barrier_eV": 2.04, "interface_energy_J_per_m2": 1.75, "rough_electron_barrier_at_the_opposite_face_eV": 1.69, "k_mesh": [4, 4, 1], "largest_force_eV_per_angstrom": 0.115, "relaxation_settled": true, "thickest_mixed_layer_angstrom": 0.0, "contact_atoms": 35, "contact_atoms_over_3.6_angstrom_from_the_semiconductors": 23, "structure_from_the_learned_potential": {"lattice_angstrom": [[-6.291, 0.0, 0.0], [-3.145, -10.195, 0.0], [-1.561, -3.419, 37.975]], "species": ["Pb", "Pb", "Rh", "Rh", "Pb", "Pb", "Pb", "Pb", "Rh", "Rh", "Pb", "Pb", "Ga", "N", "Al", "N", "Al", "N", "N", "Al", "Al", "Ga", "Ga", "N", "N", "N", "N", "Ga", "Ga", "N", "N", "Al", "Al", "N", "N", "Al", "Al", "N", "N", "Ga", "N", "Ga", "N", "Ga", "Ga", "Al", "N", "Al", "N", "Al", "N", "Al", "N", "Ga", "N", "Ga", "N", "Ga", "N", "Ga", "N", "Al", "N", "Al", "N", "Al", "N", "Al", "N", "Ga", "N", "Ga", "N", "Ga", "N", "Ga", "N", "Al", "N", "Al", "N", "Al", "N", "Al", "N", "Ga", "N", "Ga", "N", "Ga", "N", "Ga", "N", "Al", "N", "Al", "N", "Al", "N", "Al", "N", "Ga", "N", "Ga", "N", "Ga", "N", "Ga", "N", "Al", "N", "Al", "N", "Al", "N", "Al", "N", "Ga", "N", "Ga", "N", "Ga", "N", "Ga", "N", "Al", "Al", "N", "Al", "Al", "N", "N", "N", "Ga", "Ga", "N", "N", "N", "N", "Ga", "Ga", "N", "Al", "N", "Al", "Al", "N", "Al", "N", "Ga", "N", "N", "N", "Ga", "N", "Ga", "Ga", "Pb", "Pb", "Pb", "Rh", "Pb", "Pb", "Pb", "Rh", "Rh", "Pb", "Pb", "Pb", "Pb", "Rh", "Rh", "Pb", "Pb", "Pb", "Pb", "Rh", "Rh", "Pb", "Pb"], "cartesian_positions_angstrom": [[-3.135, -5.622, -16.282], [-3.134, -9.109, -16.335], [-4.723, -3.272, -15.743], [-1.55, -3.28, -15.743], [-6.289, -7.663, -15.734], [-3.138, -0.948, -15.438], [-6.28, -4.896, -14.079], [-6.286, -1.645, -13.906], [-4.693, -9.508, -13.848], [-7.885, -9.509, -13.841], [-3.144, -7.289, -13.504], [-3.137, -3.627, -13.456], [-6.287, -7.901, -12.933], [-3.146, -1.947, -11.49], [-3.147, -0.08, -11.471], [-6.292, -1.877, -11.462], [-6.29, 0.013, -11.407], [-6.292, -6.979, -11.272], [-3.146, -6.942, -11.214], [-6.291, -5.128, -11.186], [-3.146, -5.125, -11.075], [-4.723, -2.505, -10.54], [-1.569, -2.505, -10.54], [-4.73, -9.63, -10.48], [-7.853, -9.63, -10.479], [-4.742, -4.487, -10.388], [-1.55, -4.488, -10.389], [-4.707, -7.687, -10.39], [-7.876, -7.686, -10.39], [-4.72, -1.898, -8.681], [-1.572, -1.898, -8.681], [-1.575, -0.013, -8.638], [-4.714, -0.013, -8.637], [-4.725, -6.983, -8.6], [-7.858, -6.984, -8.6], [-4.728, -5.088, -8.552], [-7.852, -5.088, -8.552], [-3.146, -9.62, -7.739], [-6.291, -9.624, -7.732], [-3.146, -2.543, -7.747], [-3.145, -4.513, -7.707], [-6.291, -2.539, -7.742], [-6.291, -4.507, -7.689], [-3.146, -7.656, -7.697], [-6.291, -7.663, -7.692], [-3.145, -5.087, -5.882], [-3.146, -6.981, -5.899], [-6.29, -5.088, -5.875], [-6.291, -6.982, -5.895], [-3.145, -10.189, -5.901], [-6.291, -1.887, -5.921], [-6.29, -10.192, -5.898], [-3.146, -1.891, -5.924], [-4.718, -7.645, -4.994], [-4.718, -9.611, -4.994], [-7.864, -7.645, -4.994], [-7.864, -9.611, -4.994], [-1.573, -2.548, -4.994], [-1.573, -4.514, -4.994], [-4.718, -2.548, -4.994], [-4.718, -4.514, -4.994], [-1.573, -5.086, -3.178], [-7.864, -6.978, -3.178], [-4.718, -5.086, -3.178], [-4.718, -6.978, -3.178], [-7.864, -10.184, -3.178], [-4.718, -1.881, -3.178], [-4.718, -10.184, -3.178], [-1.573, -1.881, -3.178], [-3.145, -7.645, -2.27], [-3.145, -9.611, -2.27], [-6.291, -7.645, -2.27], [-6.291, -9.611, -2.27], [-6.291, -2.548, -2.27], [-6.291, -4.514, -2.27], [-3.145, -2.548, -2.27], [-3.145, -4.514, -2.27], [-6.291, -5.086, -0.454], [-6.291, -6.978, -0.454], [-3.145, -5.086, -0.454], [-3.145, -6.978, -0.454], [-6.291, -10.184, -0.454], [-3.145, -1.881, -0.454], [-3.145, -10.184, -0.454], [-6.291, -1.881, -0.454], [-7.864, -7.645, 0.454], [-7.864, -9.611, 0.454], [-4.718, -7.645, 0.454], [-4.718, -9.611, 0.454], [-4.718, -2.548, 0.454], [-4.718, -4.514, 0.454], [-1.573, -2.548, 0.454], [-1.573, -4.514, 0.454], [-4.718, -5.086, 2.27], [-4.718, -6.978, 2.27], [-1.573, -5.086, 2.27], [-7.864, -6.978, 2.27], [-4.718, -10.184, 2.27], [-1.573, -1.881, 2.27], [-7.864, -10.184, 2.27], [-4.718, -1.881, 2.27], [-6.291, -7.645, 3.178], [-6.291, -9.611, 3.178], [-3.145, -7.645, 3.178], [-3.145, -9.611, 3.178], [-3.145, -2.548, 3.178], [-3.145, -4.514, 3.178], [-6.291, -2.548, 3.178], [-6.291, -4.514, 3.178], [-3.145, -5.086, 4.994], [-3.145, -6.978, 4.994], [-6.291, -5.086, 4.994], [-6.291, -6.978, 4.994], [-3.145, -10.184, 4.994], [-6.291, -1.881, 4.994], [-6.291, -10.184, 4.994], [-3.145, -1.881, 4.994], [-4.718, -7.647, 5.89], [-4.717, -9.61, 5.91], [-7.863, -7.652, 5.876], [-7.865, -9.613, 5.906], [-1.568, -2.539, 5.91], [-1.572, -4.502, 5.885], [-4.722, -2.544, 5.912], [-4.72, -4.51, 5.891], [-7.862, -5.063, 7.69], [-4.721, -5.072, 7.702], [-7.865, -6.965, 7.684], [-4.718, 0.0, 7.725], [-1.569, 0.012, 7.732], [-4.715, -6.978, 7.715], [-1.56, -1.878, 7.748], [-4.73, -1.887, 7.753], [-6.312, -7.65, 8.555], [-3.123, -7.665, 8.558], [-3.146, -4.502, 8.575], [-6.293, -4.498, 8.591], [-6.298, -9.602, 8.625], [-3.134, -9.624, 8.647], [-3.14, -2.548, 8.63], [-6.296, -2.542, 8.698], [-3.105, -6.952, 10.394], [-3.103, -5.058, 10.389], [-6.328, -6.945, 10.397], [-6.34, -5.046, 10.412], [-3.134, 0.019, 10.466], [-3.135, -1.856, 10.455], [-6.294, -0.005, 10.506], [-6.301, -1.893, 10.623], [-4.718, -7.687, 10.995], [-4.72, -4.497, 11.17], [-4.719, -9.544, 11.252], [-1.585, -4.5, 11.25], [-7.86, -7.677, 11.285], [-7.854, -9.588, 11.347], [-4.646, -2.562, 11.408], [-1.65, -2.637, 11.456], [-4.561, -4.873, 13.39], [-4.694, -8.237, 13.611], [-4.636, -0.21, 13.652], [-3.248, -2.526, 13.749], [-7.839, -7.034, 14.005], [-1.558, -0.912, 15.156], [-1.523, -4.256, 15.298], [-2.99, -8.965, 15.605], [-6.325, -8.764, 15.74], [-4.674, -3.004, 16.163], [-4.698, -6.414, 16.311], [-7.865, -7.037, 17.44], [-4.667, -0.273, 17.519], [-3.099, -4.693, 17.864], [-6.305, -4.64, 17.854], [-4.673, -9.148, 18.13], [-1.569, -2.284, 18.112], [-4.694, -2.997, 19.603], [-4.716, -6.343, 19.69], [-6.297, -0.576, 19.922], [-3.09, -0.57, 19.95], [-7.847, -5.051, 20.313], [-7.842, -8.364, 20.334]]}, "structure_relaxed_in_r2scan": {"lattice_angstrom": [[-6.291, 0.0, 0.0], [-3.145, -10.195, 0.0], [-1.557, -3.457, 37.92]], "species": ["Pb", "Pb", "Rh", "Rh", "Pb", "Pb", "Pb", "Pb", "Rh", "Rh", "Pb", "Pb", "Ga", "N", "Al", "N", "Al", "N", "N", "Al", "Al", "Ga", "Ga", "N", "N", "N", "N", "Ga", "Ga", "N", "N", "Al", "Al", "N", "N", "Al", "Al", "N", "N", "Ga", "N", "Ga", "N", "Ga", "Ga", "Al", "N", "Al", "N", "Al", "N", "Al", "N", "Ga", "N", "Ga", "N", "Ga", "N", "Ga", "N", "Al", "N", "Al", "N", "Al", "N", "Al", "N", "Ga", "N", "Ga", "N", "Ga", "N", "Ga", "N", "Al", "N", "Al", "N", "Al", "N", "Al", "N", "Ga", "N", "Ga", "N", "Ga", "N", "Ga", "N", "Al", "N", "Al", "N", "Al", "N", "Al", "N", "Ga", "N", "Ga", "N", "Ga", "N", "Ga", "N", "Al", "N", "Al", "N", "Al", "N", "Al", "N", "Ga", "N", "Ga", "N", "Ga", "N", "Ga", "N", "Al", "Al", "N", "Al", "Al", "N", "N", "N", "Ga", "Ga", "N", "N", "N", "N", "Ga", "Ga", "N", "Al", "N", "Al", "Al", "N", "Al", "N", "Ga", "N", "N", "N", "Ga", "N", "Ga", "Ga", "Pb", "Pb", "Pb", "Rh", "Pb", "Pb", "Pb", "Rh", "Rh", "Pb", "Pb", "Pb", "Pb", "Rh", "Rh", "Pb", "Pb", "Pb", "Pb", "Rh", "Rh", "Pb", "Pb"], "cartesian_positions_angstrom": [[-3.136, -5.562, -16.266], [-3.119, -9.036, -16.374], [-4.693, -3.197, -15.709], [-1.564, -3.17, -15.654], [-6.255, -7.632, -15.768], [-3.163, -0.855, -15.469], [-6.278, -4.914, -14.129], [-6.294, -1.638, -13.905], [-4.683, -9.526, -13.85], [-7.92, -9.548, -13.774], [-3.147, -7.276, -13.531], [-3.155, -3.593, -13.437], [-6.298, -7.941, -12.943], [-3.147, -1.944, -11.469], [-3.154, -0.081, -11.465], [-6.292, -1.866, -11.463], [-6.278, 0.028, -11.414], [-6.29, -6.979, -11.296], [-3.145, -6.937, -11.231], [-6.29, -5.117, -11.228], [-3.145, -5.111, -11.114], [-4.73, -2.506, -10.539], [-1.564, -2.505, -10.54], [-4.727, -9.629, -10.472], [-7.85, -9.626, -10.451], [-4.744, -4.49, -10.39], [-1.546, -4.49, -10.391], [-4.707, -7.684, -10.406], [-7.874, -7.682, -10.404], [-4.721, -1.898, -8.673], [-1.57, -1.898, -8.675], [-1.574, -0.01, -8.644], [-4.716, -0.011, -8.634], [-4.724, -6.986, -8.605], [-7.857, -6.984, -8.603], [-4.73, -5.089, -8.568], [-7.852, -5.088, -8.568], [-3.146, -9.619, -7.73], [-6.289, -9.624, -7.725], [-3.145, -2.545, -7.75], [-3.145, -4.513, -7.708], [-6.292, -2.542, -7.742], [-6.291, -4.508, -7.688], [-3.145, -7.657, -7.704], [-6.29, -7.665, -7.699], [-3.145, -5.087, -5.889], [-3.146, -6.982, -5.9], [-6.291, -5.089, -5.881], [-6.291, -6.983, -5.897], [-3.146, -10.19, -5.904], [-6.291, -1.888, -5.917], [-6.29, -10.193, -5.902], [-3.145, -1.893, -5.922], [-4.718, -7.645, -4.994], [-4.718, -9.611, -4.994], [-7.864, -7.645, -4.994], [-7.864, -9.611, -4.994], [-1.573, -2.548, -4.994], [-1.573, -4.514, -4.994], [-4.718, -2.548, -4.994], [-4.718, -4.514, -4.994], [-1.573, -5.086, -3.178], [-7.864, -6.978, -3.178], [-4.718, -5.086, -3.178], [-4.718, -6.978, -3.178], [-7.864, -10.184, -3.178], [-4.718, -1.881, -3.178], [-4.718, -10.184, -3.178], [-1.573, -1.881, -3.178], [-3.145, -7.645, -2.27], [-3.145, -9.611, -2.27], [-6.291, -7.645, -2.27], [-6.291, -9.611, -2.27], [-6.291, -2.548, -2.27], [-6.291, -4.514, -2.27], [-3.145, -2.548, -2.27], [-3.145, -4.514, -2.27], [-6.291, -5.086, -0.454], [-6.291, -6.978, -0.454], [-3.145, -5.086, -0.454], [-3.145, -6.978, -0.454], [-6.291, -10.184, -0.454], [-3.145, -1.881, -0.454], [-3.145, -10.184, -0.454], [-6.291, -1.881, -0.454], [-7.864, -7.645, 0.454], [-7.864, -9.611, 0.454], [-4.718, -7.645, 0.454], [-4.718, -9.611, 0.454], [-4.718, -2.548, 0.454], [-4.718, -4.514, 0.454], [-1.573, -2.548, 0.454], [-1.573, -4.514, 0.454], [-4.718, -5.086, 2.27], [-4.718, -6.978, 2.27], [-1.573, -5.086, 2.27], [-7.864, -6.978, 2.27], [-4.718, -10.184, 2.27], [-1.573, -1.881, 2.27], [-7.864, -10.184, 2.27], [-4.718, -1.881, 2.27], [-6.291, -7.645, 3.178], [-6.291, -9.611, 3.178], [-3.145, -7.645, 3.178], [-3.145, -9.611, 3.178], [-3.145, -2.548, 3.178], [-3.145, -4.514, 3.178], [-6.291, -2.548, 3.178], [-6.291, -4.514, 3.178], [-3.145, -5.086, 4.994], [-3.145, -6.978, 4.994], [-6.291, -5.086, 4.994], [-6.291, -6.978, 4.994], [-3.145, -10.184, 4.994], [-6.291, -1.881, 4.994], [-6.291, -10.184, 4.994], [-3.145, -1.881, 4.994], [-4.718, -7.65, 5.895], [-4.717, -9.611, 5.91], [-7.863, -7.653, 5.88], [-7.864, -9.613, 5.903], [-1.568, -2.541, 5.914], [-1.572, -4.502, 5.886], [-4.723, -2.548, 5.914], [-4.719, -4.51, 5.89], [-7.86, -5.07, 7.694], [-4.72, -5.08, 7.703], [-7.863, -6.971, 7.686], [-4.718, -0.003, 7.723], [-1.569, 0.008, 7.736], [-4.714, -6.986, 7.717], [-1.558, -1.884, 7.751], [-4.73, -1.892, 7.75], [-6.311, -7.659, 8.571], [-3.12, -7.671, 8.574], [-3.146, -4.505, 8.571], [-6.29, -4.502, 8.591], [-6.301, -9.608, 8.619], [-3.131, -9.628, 8.64], [-3.142, -2.556, 8.631], [-6.292, -2.551, 8.704], [-3.101, -6.957, 10.396], [-3.104, -5.068, 10.388], [-6.326, -6.951, 10.4], [-6.334, -5.058, 10.419], [-3.14, 0.016, 10.468], [-3.142, -1.861, 10.448], [-6.292, -0.005, 10.505], [-6.292, -1.897, 10.616], [-4.714, -7.694, 11.01], [-4.714, -4.509, 11.181], [-4.72, -9.555, 11.232], [-1.584, -4.492, 11.23], [-7.857, -7.666, 11.328], [-7.856, -9.585, 11.344], [-4.645, -2.571, 11.43], [-1.649, -2.638, 11.431], [-4.494, -4.872, 13.405], [-4.7, -8.258, 13.614], [-4.665, -0.186, 13.661], [-3.265, -2.467, 13.732], [-7.841, -7.0, 14.012], [-1.585, -0.909, 15.232], [-1.534, -4.237, 15.289], [-2.971, -9.003, 15.549], [-6.276, -8.674, 15.787], [-4.694, -2.958, 16.159], [-4.735, -6.337, 16.254], [-7.894, -7.002, 17.396], [-4.676, -0.223, 17.51], [-3.141, -4.697, 17.796], [-6.343, -4.622, 17.805], [-4.672, -9.118, 18.097], [-1.579, -2.278, 18.105], [-4.719, -2.968, 19.548], [-4.729, -6.308, 19.636], [-6.31, -0.464, 19.903], [-3.088, -0.518, 19.859], [-7.862, -5.045, 20.23], [-7.838, -8.321, 20.325]]}}, {"contact_face": "(310)", "contact_strains_percent": [6.9, -4.1], "area_angstrom2": 64.1, "formula": "Al36Ga36N72Pb24Rh13", "electron_barrier_eV": 2.31, "hole_barrier_eV": 1.88, "interface_energy_J_per_m2": 1.82, "rough_electron_barrier_at_the_opposite_face_eV": 2.05, "k_mesh": [4, 4, 1], "largest_force_eV_per_angstrom": 0.068, "relaxation_settled": true, "thickest_mixed_layer_angstrom": 0.0, "contact_atoms": 37, "contact_atoms_over_3.6_angstrom_from_the_semiconductors": 24, "structure_from_the_learned_potential": {"lattice_angstrom": [[-6.291, 0.0, 0.0], [-3.145, -10.195, 0.0], [-1.67, -1.879, 38.108]], "species": ["Pb", "Pb", "Rh", "Pb", "Rh", "Pb", "Pb", "Rh", "Rh", "Pb", "Pb", "Pb", "Rh", "N", "Al", "Al", "N", "N", "N", "Al", "Al", "Ga", "Ga", "N", "N", "Ga", "Ga", "N", "N", "Al", "Al", "N", "N", "N", "N", "Al", "Al", "N", "N", "Ga", "N", "Ga", "N", "Ga", "Ga", "Al", "N", "Al", "N", "Al", "N", "Al", "N", "Ga", "N", "Ga", "N", "Ga", "N", "Ga", "N", "Al", "N", "Al", "N", "Al", "N", "Al", "N", "Ga", "N", "Ga", "N", "Ga", "N", "Ga", "N", "Al", "N", "Al", "N", "Al", "N", "Al", "N", "Ga", "N", "Ga", "N", "Ga", "N", "Ga", "N", "Al", "N", "Al", "N", "Al", "N", "Al", "N", "Ga", "N", "Ga", "N", "Ga", "N", "Ga", "N", "Al", "N", "Al", "N", "Al", "N", "Al", "N", "Ga", "N", "Ga", "N", "Ga", "N", "Ga", "N", "Al", "Al", "N", "Al", "Al", "N", "N", "N", "N", "N", "Ga", "Ga", "Ga", "N", "N", "Ga", "Al", "Al", "N", "N", "N", "Al", "Al", "N", "N", "N", "Ga", "Ga", "N", "Ga", "N", "Ga", "Rh", "Pb", "Pb", "Rh", "Pb", "Pb", "Pb", "Rh", "Rh", "Pb", "Pb", "Pb", "Pb", "Pb", "Rh", "Rh", "Pb", "Pb", "Pb", "Pb", "Rh", "Rh", "Pb", "Pb"], "cartesian_positions_angstrom": [[-6.282, -3.744, -16.478], [-6.288, -0.288, -16.246], [-4.701, -6.143, -15.949], [-3.127, -1.682, -15.764], [-7.844, -6.111, -15.978], [-6.296, -8.452, -15.359], [-3.134, -4.666, -14.231], [-1.611, 0.011, -13.81], [-4.675, 0.009, -13.798], [-3.146, -7.92, -13.726], [-6.284, -5.592, -13.738], [-6.288, -2.284, -13.491], [-3.134, -2.258, -13.203], [-3.148, -6.956, -11.457], [-3.145, -0.012, -11.432], [-6.291, -0.052, -11.376], [-6.292, -6.968, -11.355], [-6.291, -1.914, -11.244], [-3.146, -1.879, -11.213], [-3.146, -5.121, -11.209], [-6.292, -5.189, -11.01], [-4.717, -7.655, -10.541], [-7.867, -7.655, -10.542], [-4.713, -9.602, -10.506], [-7.87, -9.602, -10.507], [-4.718, -2.549, -10.4], [-1.574, -2.549, -10.4], [-1.592, -4.505, -10.38], [-4.701, -4.505, -10.38], [-1.574, 0.011, -8.645], [-4.717, 0.011, -8.645], [-7.874, -6.998, -8.672], [-4.71, -6.998, -8.672], [-4.719, -1.884, -8.596], [-1.573, -1.884, -8.596], [-7.879, -5.115, -8.548], [-4.702, -5.115, -8.548], [-6.291, -9.611, -7.743], [-3.146, -9.616, -7.741], [-6.291, -7.65, -7.75], [-6.291, -4.522, -7.708], [-3.146, -7.659, -7.738], [-3.146, -4.512, -7.686], [-6.291, -2.544, -7.697], [-3.146, -2.537, -7.693], [-3.145, -5.097, -5.875], [-3.146, -6.989, -5.916], [-6.29, -5.097, -5.884], [-6.291, -6.99, -5.922], [-3.145, -10.183, -5.904], [-6.291, -1.884, -5.894], [-6.29, -10.178, -5.905], [-3.146, -1.879, -5.891], [-4.718, -7.645, -4.994], [-4.718, -9.611, -4.994], [-7.864, -7.645, -4.994], [-7.864, -9.611, -4.994], [-1.573, -2.548, -4.994], [-1.573, -4.514, -4.994], [-4.718, -2.548, -4.994], [-4.718, -4.514, -4.994], [-1.573, -5.086, -3.178], [-7.864, -6.978, -3.178], [-4.718, -5.086, -3.178], [-4.718, -6.978, -3.178], [-7.864, -10.184, -3.178], [-4.718, -1.881, -3.178], [-4.718, -10.184, -3.178], [-1.573, -1.881, -3.178], [-3.145, -7.645, -2.27], [-3.145, -9.611, -2.27], [-6.291, -7.645, -2.27], [-6.291, -9.611, -2.27], [-6.291, -2.548, -2.27], [-6.291, -4.514, -2.27], [-3.145, -2.548, -2.27], [-3.145, -4.514, -2.27], [-6.291, -5.086, -0.454], [-6.291, -6.978, -0.454], [-3.145, -5.086, -0.454], [-3.145, -6.978, -0.454], [-6.291, -10.184, -0.454], [-3.145, -1.881, -0.454], [-3.145, -10.184, -0.454], [-6.291, -1.881, -0.454], [-7.864, -7.645, 0.454], [-7.864, -9.611, 0.454], [-4.718, -7.645, 0.454], [-4.718, -9.611, 0.454], [-4.718, -2.548, 0.454], [-4.718, -4.514, 0.454], [-1.573, -2.548, 0.454], [-1.573, -4.514, 0.454], [-4.718, -5.086, 2.27], [-4.718, -6.978, 2.27], [-1.573, -5.086, 2.27], [-7.864, -6.978, 2.27], [-4.718, -10.184, 2.27], [-1.573, -1.881, 2.27], [-7.864, -10.184, 2.27], [-4.718, -1.881, 2.27], [-6.291, -7.645, 3.178], [-6.291, -9.611, 3.178], [-3.145, -7.645, 3.178], [-3.145, -9.611, 3.178], [-3.145, -2.548, 3.178], [-3.145, -4.514, 3.178], [-6.291, -2.548, 3.178], [-6.291, -4.514, 3.178], [-3.145, -5.086, 4.994], [-3.145, -6.978, 4.994], [-6.291, -5.086, 4.994], [-6.291, -6.978, 4.994], [-3.145, -10.184, 4.994], [-6.291, -1.881, 4.994], [-6.291, -10.184, 4.994], [-3.145, -1.881, 4.994], [-4.718, -7.642, 5.887], [-4.718, -9.605, 5.888], [-7.864, -7.642, 5.891], [-7.864, -9.606, 5.892], [-1.577, -2.548, 5.902], [-1.574, -4.512, 5.911], [-4.714, -2.546, 5.908], [-4.718, -4.51, 5.912], [-1.569, 0.007, 7.687], [-4.717, 0.007, 7.694], [-4.718, -6.966, 7.705], [-7.865, -5.073, 7.734], [-4.716, -5.069, 7.733], [-7.863, -6.971, 7.716], [-1.586, -1.886, 7.73], [-4.71, -1.888, 7.741], [-3.146, -9.599, 8.578], [-6.285, -9.612, 8.577], [-6.283, -7.646, 8.579], [-3.151, -7.64, 8.58], [-6.302, -2.559, 8.617], [-6.293, -4.512, 8.648], [-3.145, -4.507, 8.659], [-3.14, -2.552, 8.679], [-6.293, -0.012, 10.381], [-3.129, -0.024, 10.374], [-6.322, -1.883, 10.424], [-6.281, -6.939, 10.424], [-3.154, -6.934, 10.43], [-6.296, -5.033, 10.494], [-3.14, -5.021, 10.505], [-3.141, -1.904, 10.562], [-4.717, -9.575, 11.168], [-7.854, -9.566, 11.151], [-7.863, -7.693, 11.168], [-4.717, -7.67, 11.238], [-4.722, -4.48, 11.372], [-4.795, -2.534, 11.37], [-1.571, -4.482, 11.407], [-1.516, -2.51, 11.569], [-4.724, -10.262, 13.126], [-7.829, -6.087, 13.366], [-7.477, -10.184, 13.358], [-6.161, -1.96, 13.694], [-4.775, -4.245, 13.826], [-4.72, -7.543, 14.04], [-1.537, -3.491, 15.323], [-3.182, -5.736, 15.562], [-6.313, -5.938, 15.75], [-1.656, -0.202, 15.752], [-7.979, -8.306, 16.022], [-4.893, -1.478, 16.301], [-4.796, -7.587, 17.498], [-4.8, -4.232, 17.574], [-6.421, -10.007, 17.956], [-3.242, -9.926, 17.99], [-7.95, -5.563, 18.144], [-1.651, -2.195, 18.343], [-4.824, -1.462, 19.78], [-7.933, -8.31, 19.686], [-6.381, -3.888, 20.069], [-3.24, -3.894, 20.024], [-4.816, -9.665, 20.417], [-4.811, -6.296, 20.354]]}, "structure_relaxed_in_r2scan": {"lattice_angstrom": [[-6.291, 0.0, 0.0], [-3.145, -10.195, 0.0], [-1.641, -1.925, 38.024]], "species": ["Pb", "Pb", "Rh", "Pb", "Rh", "Pb", "Pb", "Rh", "Rh", "Pb", "Pb", "Pb", "Rh", "N", "Al", "Al", "N", "N", "N", "Al", "Al", "Ga", "Ga", "N", "N", "Ga", "Ga", "N", "N", "Al", "Al", "N", "N", "N", "N", "Al", "Al", "N", "N", "Ga", "N", "Ga", "N", "Ga", "Ga", "Al", "N", "Al", "N", "Al", "N", "Al", "N", "Ga", "N", "Ga", "N", "Ga", "N", "Ga", "N", "Al", "N", "Al", "N", "Al", "N", "Al", "N", "Ga", "N", "Ga", "N", "Ga", "N", "Ga", "N", "Al", "N", "Al", "N", "Al", "N", "Al", "N", "Ga", "N", "Ga", "N", "Ga", "N", "Ga", "N", "Al", "N", "Al", "N", "Al", "N", "Al", "N", "Ga", "N", "Ga", "N", "Ga", "N", "Ga", "N", "Al", "N", "Al", "N", "Al", "N", "Al", "N", "Ga", "N", "Ga", "N", "Ga", "N", "Ga", "N", "Al", "Al", "N", "Al", "Al", "N", "N", "N", "N", "N", "Ga", "Ga", "Ga", "N", "N", "Ga", "Al", "Al", "N", "N", "N", "Al", "Al", "N", "N", "N", "Ga", "Ga", "N", "Ga", "N", "Ga", "Rh", "Pb", "Pb", "Rh", "Pb", "Pb", "Pb", "Rh", "Rh", "Pb", "Pb", "Pb", "Pb", "Pb", "Rh", "Rh", "Pb", "Pb", "Pb", "Pb", "Rh", "Rh", "Pb", "Pb"], "cartesian_positions_angstrom": [[-6.304, -3.775, -16.415], [-6.315, -0.328, -16.31], [-4.587, -6.358, -15.721], [-3.11, -1.698, -15.759], [-7.799, -6.214, -15.912], [-6.297, -8.53, -15.399], [-3.042, -4.643, -14.25], [-1.557, -0.038, -13.881], [-4.648, 0.095, -13.717], [-3.138, -7.93, -13.81], [-6.237, -5.653, -13.71], [-6.146, -2.247, -13.476], [-3.223, -2.267, -13.197], [-3.154, -6.946, -11.488], [-3.171, -0.005, -11.449], [-6.283, -0.032, -11.369], [-6.298, -6.948, -11.347], [-6.296, -1.898, -11.221], [-3.161, -1.858, -11.203], [-3.15, -5.105, -11.251], [-6.3, -5.162, -11.041], [-4.718, -7.645, -10.562], [-7.878, -7.642, -10.558], [-4.722, -9.595, -10.504], [-7.877, -9.587, -10.464], [-4.722, -2.535, -10.389], [-1.587, -2.531, -10.41], [-1.601, -4.492, -10.38], [-4.703, -4.495, -10.381], [-1.58, 0.021, -8.657], [-4.72, 0.021, -8.64], [-7.879, -6.988, -8.67], [-4.709, -6.993, -8.672], [-4.722, -1.874, -8.578], [-1.578, -1.875, -8.591], [-7.885, -5.106, -8.565], [-4.705, -5.109, -8.565], [-6.292, -9.604, -7.733], [-3.152, -9.611, -7.732], [-6.294, -7.645, -7.762], [-6.294, -4.516, -7.707], [-3.148, -7.655, -7.744], [-3.149, -4.506, -7.683], [-6.297, -2.54, -7.701], [-3.147, -2.534, -7.695], [-3.146, -5.097, -5.882], [-3.146, -6.989, -5.912], [-6.291, -5.097, -5.892], [-6.291, -6.989, -5.922], [-3.147, -10.182, -5.909], [-6.292, -1.884, -5.889], [-6.29, -10.177, -5.909], [-3.145, -1.878, -5.886], [-4.718, -7.645, -4.994], [-4.718, -9.611, -4.994], [-7.864, -7.645, -4.994], [-7.864, -9.611, -4.994], [-1.573, -2.548, -4.994], [-1.573, -4.514, -4.994], [-4.718, -2.548, -4.994], [-4.718, -4.514, -4.994], [-1.573, -5.086, -3.178], [-7.864, -6.978, -3.178], [-4.718, -5.086, -3.178], [-4.718, -6.978, -3.178], [-7.864, -10.184, -3.178], [-4.718, -1.881, -3.178], [-4.718, -10.184, -3.178], [-1.573, -1.881, -3.178], [-3.145, -7.645, -2.27], [-3.145, -9.611, -2.27], [-6.291, -7.645, -2.27], [-6.291, -9.611, -2.27], [-6.291, -2.548, -2.27], [-6.291, -4.514, -2.27], [-3.145, -2.548, -2.27], [-3.145, -4.514, -2.27], [-6.291, -5.086, -0.454], [-6.291, -6.978, -0.454], [-3.145, -5.086, -0.454], [-3.145, -6.978, -0.454], [-6.291, -10.184, -0.454], [-3.145, -1.881, -0.454], [-3.145, -10.184, -0.454], [-6.291, -1.881, -0.454], [-7.864, -7.645, 0.454], [-7.864, -9.611, 0.454], [-4.718, -7.645, 0.454], [-4.718, -9.611, 0.454], [-4.718, -2.548, 0.454], [-4.718, -4.514, 0.454], [-1.573, -2.548, 0.454], [-1.573, -4.514, 0.454], [-4.718, -5.086, 2.27], [-4.718, -6.978, 2.27], [-1.573, -5.086, 2.27], [-7.864, -6.978, 2.27], [-4.718, -10.184, 2.27], [-1.573, -1.881, 2.27], [-7.864, -10.184, 2.27], [-4.718, -1.881, 2.27], [-6.291, -7.645, 3.178], [-6.291, -9.611, 3.178], [-3.145, -7.645, 3.178], [-3.145, -9.611, 3.178], [-3.145, -2.548, 3.178], [-3.145, -4.514, 3.178], [-6.291, -2.548, 3.178], [-6.291, -4.514, 3.178], [-3.145, -5.086, 4.994], [-3.145, -6.978, 4.994], [-6.291, -5.086, 4.994], [-6.291, -6.978, 4.994], [-3.145, -10.184, 4.994], [-6.291, -1.881, 4.994], [-6.291, -10.184, 4.994], [-3.145, -1.881, 4.994], [-4.718, -7.642, 5.894], [-4.718, -9.602, 5.882], [-7.864, -7.641, 5.901], [-7.864, -9.602, 5.886], [-1.578, -2.548, 5.909], [-1.573, -4.51, 5.907], [-4.715, -2.546, 5.912], [-4.718, -4.507, 5.906], [-1.573, 0.013, 7.69], [-4.72, 0.015, 7.696], [-4.719, -6.963, 7.703], [-7.866, -5.07, 7.738], [-4.718, -5.066, 7.737], [-7.864, -6.968, 7.716], [-1.591, -1.88, 7.726], [-4.714, -1.88, 7.731], [-3.15, -9.589, 8.573], [-6.288, -9.598, 8.569], [-6.282, -7.636, 8.598], [-3.156, -7.632, 8.599], [-6.303, -2.55, 8.621], [-6.293, -4.501, 8.641], [-3.146, -4.497, 8.65], [-3.149, -2.545, 8.683], [-6.297, 0.004, 10.386], [-3.134, -0.006, 10.375], [-6.322, -1.868, 10.41], [-6.276, -6.924, 10.421], [-3.16, -6.921, 10.425], [-6.297, -5.018, 10.501], [-3.143, -5.009, 10.508], [-3.163, -1.889, 10.538], [-4.722, -9.568, 11.178], [-7.856, -9.543, 11.144], [-7.865, -7.668, 11.178], [-4.717, -7.649, 11.296], [-4.722, -4.462, 11.369], [-4.805, -2.523, 11.398], [-1.573, -4.449, 11.4], [-1.53, -2.472, 11.56], [-4.741, -10.407, 13.088], [-7.829, -6.081, 13.371], [-7.487, -10.234, 13.343], [-6.118, -2.027, 13.726], [-4.752, -4.297, 13.853], [-4.728, -7.626, 14.064], [-1.547, -3.498, 15.367], [-3.162, -5.77, 15.538], [-6.308, -5.911, 15.715], [-1.622, -0.202, 15.708], [-7.965, -8.363, 15.955], [-4.846, -1.523, 16.313], [-4.788, -7.63, 17.432], [-4.776, -4.283, 17.576], [-6.41, -9.954, 17.891], [-3.223, -9.943, 17.973], [-7.924, -5.601, 18.134], [-1.622, -2.217, 18.314], [-4.773, -1.529, 19.684], [-7.892, -8.352, 19.656], [-6.38, -3.954, 20.066], [-3.222, -3.996, 19.949], [-4.79, -9.719, 20.331], [-4.792, -6.365, 20.319]]}}], "notes_on_the_results": {"notes": ["the search could add or remove atoms at the chemical potentials given, as if from a reservoir, and the interface energy includes what that gained; had the two crystals been their only source, with pure elements left over or the alloy's proportions shifted, the same cells would give 1.85 J/m², or less if those elements reacted in turn"]}, "run_times": ["structure search with the learned potential PET-MAD, 2 runs (180 to 181 atoms): 646 to 679 s each on 16 vCPUs (AMD EPYC).", "r²SCAN relaxation in our DFT code, 2 runs (180 to 181 atoms): 154 to 239 s each on 16 vCPUs (AMD EPYC).", "r²SCAN single point in our DFT code (180 atoms): 1,456 s on 16 vCPUs (AMD EPYC).", "r²SCAN single point in our DFT code (181 atoms): 212 s on 16 vCPUs (AMD EPYC)."]}